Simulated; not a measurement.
{"formula": "GeH4", "space_group": "P2_12_12_1", "property": "relaxed structure and formation energy", "method": {"name": "r²SCAN+rVV10", "program": "dft", "known_error": "On molecular and organic crystals with hydrogen in our tests, none with a Hubbard U, it put 14 formation energies 0.1 eV per atom below their measured enthalpies, and made volumes 5% too small, on average. Its competing phases and elements may have used any of our builds. Put on one zero, their energies agreed within 0.13 meV per atom in nine of ten, but about one magnetic run in fifty ended in another state."}, "notes": ["The hull is built from a list of measured and predicted phases of these elements, in the same method. Most of those were relaxed by a learned potential and then loosely by DFT, which in a few left the potential's cell as it was.", "The formation energy leaves out zero-point energy, which matters with so much hydrogen.", "The cohesive energy is relative to free atoms, and not to free molecules.", "A label such as H1 counts that element's sites, in the structure's order.", "The formation energy is relative to diamond Ge and H₂ molecules.", "In a crystal of molecules, the gap in r²SCAN+rVV10 was typically 35 to 45% narrower than by G₀W₀ in our tests."], "caution": "Some of these results are doubtful; see the notes after them.", "structure": {"cell": {"a": 4.51, "b": 7.151, "c": 7.958}, "sites": [["Ge", "4a", 0.1519, 0.0098, 0.3519], ["H", "4a", 0.0348, 0.5496, 0.3037], ["H", "4a", 0.0445, 0.4255, 0.0123], ["H", "4a", 0.1018, 0.1265, 0.8069], ["H", "4a", 0.2134, 0.8082, 0.9153]], "relaxed_in": "r²SCAN+rVV10", "before_relaxation": {"source": "a measured one, of the deuterated compound, from the Crystallography Open Database", "space_group": "P2_12_12_1", "cell": {"a": 4.539, "b": 7.356, "c": 8.159}, "sites": [["Ge", "4a", 0.1441, 0.0078, 0.3536], ["H", "4a", 0.0311, 0.5395, 0.2966], ["H", "4a", 0.0539, 0.4487, 0.0046], ["H", "4a", 0.1148, 0.1327, 0.8211], ["H", "4a", 0.1989, 0.8175, 0.9062]]}}, "values": {"formation_energy_eV_per_atom": 0.101, "energy_above_hull_meV_per_atom": 104, "cohesive_energy_eV_per_atom": 2.58, "band_gap_eV": 6.4, "gap_is_direct": true, "least_direct_gap_eV": 6.4, "density_g_per_cm3": 1.98, "volume_Å3_per_atom": 12.83, "magnetic_order": "none", "dimensions_of_bonding": 0, "is_polar": false, "nearest_neighbours_Å": {"Ge–H": 1.52}, "neighbours": {"Ge": "4 H at 1.52 Å [GeH₄ tetrahedron]", "H1": "1 Ge at 1.52 Å", "H2": "1 Ge at 1.52 Å", "H3": "1 Ge at 1.52 Å", "H4": "1 Ge at 1.52 Å"}, "lowest_mixture_of_other_formulas": [{"formula": "H2", "space_group": "I4/mmm", "share_of_atoms": 0.8, "formation_energy_eV_per_atom": -0.004, "structure_is_from": "the Materials Project"}, {"formula": "Ge", "share_of_atoms": 0.2}], "energy_above_that_mixture_meV_per_atom": 104}, "measured": ["Measured at 5 K: a = 4.539 Å, b = 7.356 Å and c = 8.159 Å (Maley et al., Acta Crystallographica B, 2008; COD 2104155). That crystal had deuterium in place of hydrogen. The relaxed volume is 5.8% smaller. In the measured cell, the relaxed fractional coordinates put every atom but H within 0.05 Å of its measured place, and every H within 0.19 Å."], "notes_on_the_results": {"notes": ["DFT reaches this structure both by itself and after a learned potential has taken the relaxation's first steps. No distortion of lower symmetry was looked for, except any that an order of spins or orbitals brings, so the crystal may be unstable against one.", "Its volume ends 6% smaller than in the measured structure from which it began. The calculation leaves out thermal and zero-point expansion.", "The strongest bonds, judged by their lengths, form separate GeH₄ groups, and the shortest contact between those is H–H at 2.53 Å.", "Another structure of this formula, one built by analogy with a form of SiH₄, in space group P2_1/c, is level with the crystal, and has nearly the same volume.", "No moments survive from a start with parallel spins.", "The band gap is direct, at Γ."]}, "run_times": {"relaxation_and_ground_state": ["r²SCAN+rVV10 single point, 2 runs (20 atoms, 45 k-points, spin-polarised): 17 to 19 s each on 4 vCPUs (AMD EPYC).", "r²SCAN+rVV10 relaxation, 4 runs (20 atoms): from 5 s (54 k-points, 2 steps) to 13 s (45 k-points, 9 steps) on 16 vCPUs (AMD EPYC), summing to 36 s.", "r²SCAN+rVV10 single point with band energies (20 atoms, 54 k-points, bands at 68 k-points): 8 s on 16 vCPUs (AMD EPYC).", "r²SCAN+rVV10 single point with band energies (20 atoms, 54 k-points, bands at 4 k-points): 9 s on 4 vCPUs (AMD EPYC).", "Together these used 15 vCPU-minutes."]}}